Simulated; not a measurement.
{"formula": "CsVBr3", "space_group": "P6_3/mmc", "property": "phonon spectrum", "method": {"name": "harmonic phonons by finite displacements in r²SCAN+U+rVV10", "program": "The DFT code for the forces and phonopy 4.13 for the interpolation, with our own scripts for the force constants and sums", "known_error": "In our tests of r²SCAN on magnetic insulators, mostly with a U, the highest optical frequency at Γ, without any longitudinal shift, was typically 1% from the measured one and at worst 35% (17 crystals), and the entropy, which lacks the spins' part, up to 22% too low (4)."}, "notes": ["The force constants are from frozen waves at 6 distinct wavevectors, on a superlattice that is at least 12 Å across.", "Its magnetic state has less symmetry than its space group, as has any distortion that comes with it, which can split modes, and where it makes two kinds of one named point, the softer is listed.", "The LO–TO splitting is from Born charges and ε∞ found by perturbation theory with PBEsol+U, on the crystal as relaxed in PBEsol+U, with a U of 2.4 eV on V, so the longitudinal modes and the highest frequency are less sure than the rest.", "The optical frequencies at Γ are without the shift of the longitudinal modes.", "The sums over the modes are given whether or not the crystal survives to each temperature, and leave out anharmonicity, thermal expansion and the spins' part.", "An instability between the calculated wavevectors could be missed, as could a weak one to a uniform strain.", "The Debye temperature is that of a Debye spectrum with the same mean frequency, and can lie far from the usual one, which rests on the sound waves.", "The dispersion's lines are in the reciprocal axes of the conventional cell, and run from Γ up to the wave that doubles the primitive cell. A point with * is interpolated, which is least sure for the lowest branches, and can make a real mode imaginary. At ζ = 0 the longitudinal modes have their shift for that direction. The moments make some equivalent directions unlike. Each line is only one of those, and its indices don't say which.", "The remaining notes are on the crystal's structure and ground state.", "In our tests on five chlorides and bromides, the gap in r²SCAN with a U was up to 1.5 eV too narrow.", "r²SCAN+U+rVV10 can choose the wrong magnetic order, or give one to a crystal that really has none."], "values": {"has_imaginary_modes": false, "highest_frequency_cm-1": 255, "optical_frequencies_at_gamma_cm-1": [43, 45, 48, 48, 48, 60, 60, 82, 92, 92, 98, 98, 104, 104, 104, 104, 122, 136, 136, 139, 166, 205, 205, 210, 244, 244, 252], "highest_longitudinal_frequency_at_gamma_cm-1": 254, "frequencies_at_zone_boundary_cm-1": {"M": [21, 32, 40, 40, 42, 54, 57, 59, 60, 65, 88, 89, 93, 98, 98, 100, 103, 104, 106, 116, 135, 138, 146, 162, 205, 205, 209, 243, 245, 255], "A": [36, 36, 36, 36, 47, 47, 60, 60, 60, 60, 67, 67, 85, 85, 109, 109, 109, 109, 121, 121, 121, 121, 156, 156, 226, 226, 226, 226, 244, 244], "L": [42, 42, 44, 44, 56, 56, 57, 57, 62, 62, 76, 76, 82, 82, 105, 105, 109, 109, 122, 122, 126, 126, 152, 152, 225, 225, 228, 228, 235, 235]}, "dispersion_cm-1": {"(ζ, 0, 0)": {"ζ = 0": [0, 0, 0, 43, 45, 48, 48, 48, 60, 75, 82, 92, 92, 98, 98, 104, 104, 105, 105, 122, 136, 136, 139, 166, 205, 205, 210, 244, 252, 254], "ζ = 1/4*": [13, 20, 35, 42, 45, 45, 51, 52, 62, 73, 84, 91, 92, 98, 99, 101, 104, 104, 105, 118, 135, 139, 141, 164, 205, 205, 210, 243, 249, 255], "ζ = 1/2": [21, 32, 40, 40, 42, 54, 57, 59, 60, 65, 88, 89, 93, 98, 98, 100, 103, 104, 106, 116, 135, 138, 146, 162, 205, 205, 209, 243, 245, 255]}, "(ζ, ζ, 0)": {"ζ = 0": [0, 0, 0, 43, 45, 48, 48, 48, 60, 75, 82, 92, 92, 98, 98, 104, 104, 105, 105, 122, 136, 136, 139, 166, 205, 205, 210, 244, 252, 254], "ζ = 1/3*": [22, 40, 40, 41, 46, 46, 60, 60, 62, 63, 88, 91, 91, 99, 99, 101, 101, 105, 105, 115, 138, 141, 141, 161, 205, 205, 209, 245, 249, 249], "ζ = 1/2": [21, 32, 40, 40, 42, 54, 57, 59, 60, 65, 88, 89, 93, 98, 98, 100, 103, 104, 106, 116, 135, 138, 146, 162, 205, 205, 209, 243, 245, 255]}, "(0, 0, ζ)": {"ζ = 0": [0, 0, 0, 43, 45, 48, 48, 59, 60, 60, 82, 92, 92, 98, 98, 104, 104, 104, 105, 122, 136, 136, 139, 166, 205, 205, 233, 244, 244, 252], "ζ = 1/4*": [17, 17, 38, 44, 46, 46, 52, 59, 59, 62, 75, 75, 78, 105, 105, 107, 107, 110, 111, 111, 131, 131, 146, 163, 212, 212, 237, 239, 239, 250], "ζ = 1/2": [36, 36, 36, 36, 47, 47, 60, 60, 60, 60, 67, 67, 85, 85, 109, 109, 109, 109, 121, 121, 121, 121, 156, 156, 226, 226, 226, 226, 244, 244]}}, "density_of_states": {"bin_width_cm-1": 20, "percent_of_modes": [1, 6, 20, 12, 8, 20, 8, 5, 2, 0, 7, 7, 6]}, "mean_frequency_cm-1": 114, "mean_frequency_by_element_cm-1": {"Cs": 51, "V": 198, "Br": 107}, "debye_temperature_of_the_mean_frequency_K": 218, "widest_gap_cm-1": 39, "branch_groups": [{"branches": 24, "range_cm-1": [0, 166], "kinetic_energy_percent": {"Br": 70, "Cs": 25}}, {"branches": 6, "range_cm-1": [205, 255], "kinetic_energy_percent": {"V": 80, "Br": 20}}], "zero_point_energy_meV_per_atom": 21.2, "vibrational_free_energy_meV_per_atom": {"50 K": 19, "100 K": 12, "200 K": -18, "298 K": -59, "600 K": -229, "1000 K": -514}, "vibrational_entropy_J_per_K_mol_atoms": {"50 K": 9.0, "100 K": 20.3, "200 K": 35.3, "298 K": 44.8, "600 K": 61.9, "1000 K": 74.6}, "isochoric_heat_capacity_J_per_K_mol_atoms": {"50 K": 12.8, "100 K": 19.5, "200 K": 23.2, "298 K": 24.1, "600 K": 24.7, "1000 K": 24.9}, "isochoric_specific_heat_at_298_K_J_per_g_K": 0.285, "mean_on_site_force_constant_N_per_m": {"Cs": 22, "V": 130, "Br": 64}, "rms_displacement_along_one_axis_at_298_K_Å": {"Cs": 0.166, "V": 0.121, "Br": 0.139}, "rms_displacement_along_one_axis_at_0_K_Å": {"Cs": 0.052, "V": 0.048, "Br": 0.05}, "rms_displacement_by_axis_at_298_K_Å": {"Cs": {"c": 0.184, "perpendicular to c": 0.157}, "V": {"c": 0.123, "perpendicular to c": 0.119}, "Br": {"c": 0.141, "perpendicular to c": 0.137}}}, "structure": {"cell": {"a": 7.534, "c": 6.305}, "sites": [["Cs", "2c", "1/3", "2/3", 0.25], ["V", "2a", 0, 0, 0], ["Br", "6h", 0.8374, 0.6748, 0.25]], "relaxed_in": "r²SCAN+U+rVV10 (U = 1 eV on V)", "starting_structure": "a measured one from the Crystallography Open Database"}, "ground_state": {"method": "r²SCAN+U+rVV10", "program": "dft", "energy_above_hull_meV_per_atom": 0, "magnetic_order": "antiferromagnetic"}, "notes_on_the_results": {"notes": ["The zone's boundary is listed only where a wave doubles the cell. The softest mode there has 77% of its kinetic energy on Br and 16% on V, and moves the atoms mostly along c.", "The forces are those of its calculated antiferromagnetic order at 0 K."]}, "run_times": {"this_property": ["r²SCAN+U+rVV10 single point, 48 runs (spin-polarised): from 15 s (20 atoms, 32 k-points) to 48 s (40 atoms, 16 k-points) on 16 vCPUs (AMD EPYC), summing to 23 min.", "PBEsol+U single point (20 atoms, 18 k-points, spin-polarised): 16 s on 4 vCPUs (AMD EPYC).", "PBEsol+U single point (20 atoms, 64 k-points, spin-polarised): 15 s on 16 vCPUs (AMD EPYC).", "PBEsol+U relaxation (20 atoms, 18 k-points, spin-polarised, 4 steps): 11 s on 16 vCPUs (AMD EPYC).", "PBEsol+U single point with band energies, 2 runs (20 atoms, 64 k-points, spin-polarised): 27 s (bands at 34 k-points) and 29 s (bands at 48 k-points) on 16 vCPUs (AMD EPYC).", "PBEsol+U DFPT permittivity and Born charges with their ground state (20 atoms, 24 k-points, further k-points of its own for the field's response, spin-polarised): 51 s on 16 vCPUs (AMD EPYC).", "phonopy, phonon spectrum and thermal properties from given force constants (10 atoms): 3 s on 4 vCPUs (AMD EPYC).", "phonopy, phonon density of states from given force constants (10 atoms): 2 s on 4 vCPUs (AMD EPYC).", "phonopy, phonon dispersion from given force constants (10 atoms): 2 s on 4 vCPUs (AMD EPYC).", "Together these used 6.7 vCPU-hours."]}}